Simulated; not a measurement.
{"property": "core-level binding energies and their shifts (XPS)", "surface": "bare RuAl(110)", "species": "Ti(NMe2)4 (tetrakis(dimethylamido)titanium), adsorbed whole. 2 of its N are each bonded to 1 Ru of the surface; its Ti is bonded to 1 Al of the surface; 2 of its H are each bonded to 1 Ru of the surface.", "structure_from": "r²SCAN+rVV10 in our DFT code relaxed it, after a search with a learned potential. It's the lowest structure found in which the adsorbate stays whole, and its reactions, which may lead lower, weren't searched for. In that functional it lies at -2.91 eV from the clean slab and the free adsorbate.", "series": ["Core levels after adsorption of compounds of Ti on bare RuAl(110), changing the ligands", "Core levels after adsorption of the compounds M(NMe2)4 on bare RuAl(110), changing the central atom M", "Core levels after adsorption of Ti(NMe2)4 on bare silicides and aluminides, changing the compound"], "slab": "The slab was cut from the bulk crystal, with 4 atomic layers. The lowest 2 are held at the bulk's places. Here its cell has 32 Ru, 32 Al, Ti, 8 C, 4 N and 24 H in all, on 1.00 nm², which makes 1.00 of the added species per nm².", "definition": "A binding energy is the energy that takes one electron out of that atom's core shell, with the other electrons relaxed and the nuclei held, as in the main line of an X-ray photoelectron spectrum (XPS). It counts from the Fermi level. For a shift from a gas, the clean face's work function is added. A shift is this line less the other, so that a positive one is a higher binding energy. Its initial-state part is the change in the depth of the shell's Kohn–Sham level without a hole, and its final-state part is the rest, which is negative where the hole is better screened. Satellites, multiplets and vibrations are left out.", "method": "Plane-wave PAW DFT in VASP 6.6.1, in r²SCAN, RPBE and PBEsol, all on that one structure, with a cutoff of 450 eV, real-space projectors, Gaussian smearing of 0.15 eV, a Γ-centred 3×3 mesh, and the Coulomb kernel cut off across the vacuum. The PAW files are Ru, Al_GW, Ti_sv, C, N_GW and H. Each energy is the difference of two self-consistent total energies, with and without the hole (ΔSCF). The hole is spherical and has no spin, and the rest of the core is frozen. The runs have no spin. The electron goes to the Fermi level. Our own classical correction, for a charge and its mirror image with the calculated dipole, takes out the repulsion of the hole's periodic images. Charges are Bader's, from critic2, and count the hole's own. They're only a rough guide to a shift, since a hole makes its atom's basin swell, and the border between two atoms of one element moves easily. So a species' gain of Bader electrons overstates what the hole draws from the slab, most of all where its atom is bonded to the surface. A bond here is a distance within about 0.4 Å of the sum of two covalent radii.", "scale": "The calculation gives only differences, so each functional is made to match one measured line of each element, which no shift depends on: Ti 2p3/2 at 453.8 eV from the Fermi level in titanium (as given by the X-Ray Data Booklet); N 1s at 405.52 eV in NH3 gas (as given by Jana and Herbert, 2023); C 1s at 290.84 eV in CH4 gas (as given by Wang and Chong, 2025); Ru 3d5/2 at 280 eV from the Fermi level in ruthenium (as given by the X-Ray Data Booklet); Al 2p3/2 at 72.7 eV from the Fermi level in aluminium (as given by Preobrajenski et al., 2021).", "known_errors": "Our lab check was on faces of metals, clean and with atoms or small molecules. r²SCAN missed 19 measured shifts of the substrate's own top atoms by 0.07 eV on average, or 20% of their mean size (RPBE by 0.06 eV and PBEsol by 0.06 eV), and by 0.1 at most, and had the right sign in 15 of the 15 of 0.2 eV or more. It missed 34 binding energies by 0.20 eV on average, or 0.05% (RPBE by 0.26 eV and PBEsol by 0.27 eV), and by 0.7 at most. In a change of those from one species or surface to another it missed by 0.29 eV, or 23% of the changes' mean size. That met our own marks. It had no case like this one, with such a species on this sort of substrate, so these values' errors may be larger. A transition metal's own line in a compound is less sure: r²SCAN missed 6 measured shifts of Ti, Cr, Fe and Co between gases by 0.45 eV on average, or 18% (HSE06 by 0.30 eV). The scale of Ti, Ru and Al is set in a metallic crystal, and carries over to other materials less well. On such scales r²SCAN's binding energies of gases were off from measurements by -0.1 to +0.1 eV for Sn, -1.2 to -0.3 eV for Ti, -1.1 to -0.3 eV for Cr, +0.3 to +0.4 eV for Fe and +0.2 to +0.9 eV for Co (at most 0.3%), and no other element was tested. A distance between such a line and another element's has that error too, and shifts between like compounds should be surer. On the molecules by which we chose the PAW files, r²SCAN's shifts differed on average from those of all-electron PySCF, whose whole core relaxes, by 0.09 eV for Ti (3%; 3 molecules; 0.10 eV in the final-state part alone), 0.04 eV for N (1%; 8 molecules; 0.02 eV in the final-state part alone), 0.05 eV for C (1%; 10 molecules; 0.03 eV in the final-state part alone), 0.34 eV for Ru (5%; 3 molecules; 0.07 eV in the final-state part alone) and 0.15 eV for Al (6%; 6 molecules; 0.09 eV in the final-state part alone). In tests on Al, Cu or Ru, a line moved by 0.02 eV on average and 0.07 at most with the holes twice as far apart, at the same coverage (6 holes, in PBEsol); by 0.01 eV on average and 0.02 at most with a finer k-mesh (6 holes, in PBEsol); by 0.04 eV on average and 0.14 at most with a cutoff of 600 eV and exact projectors (6 holes, in r²SCAN). At the top of a tall species the holes' distance moved one by 0.11 eV. No thicker slab of a metal was tested. No shift of a surface species from a free molecule was checked against measurements, and such a one also has the error of the face's vacuum level. The lines are for this coverage, and include the field of the species in the other cells. In three PBEsol tests outside metals, a quarter of the coverage moved a line by 0.14 to 0.37 eV, or 14 to 27% of the species' change to the vacuum level. A line also depends on its structure: bonds 0.02 Å shorter moved one molecule's Hf 4f by 0.22 eV.", "substrate": {"about": "Its own lines are of a hole in a supercell of 128 atoms of the bulk crystal, at the slab's calculated lattice. The scales' crystals have lattices of their own, so even a pure metal's line can differ a little from the one that sets its scale.", "binding_energy_eV": {"Ru 3d5/2": {"r²SCAN": 278.67, "RPBE": 278.71, "PBEsol": 278.68}, "Al 2p3/2": {"r²SCAN": 71.62, "RPBE": 71.71, "PBEsol": 71.67}}, "clean_face's_work_function_eV": {"r²SCAN": 4.75, "RPBE": 4.58, "PBEsol": 4.8}, "work_function_with_the_species_in_r²SCAN_eV": 3.39}, "lines": [{"line": "Ti 2p3/2", "atom": "Ti1", "which_is": "Ti in Ti(NMe2)4, bonded to 4 N, and to Al of the surface", "atoms_like_it_with_itself": 1, "bond_lengths_ang": {"N": [1.95, 1.99, 2.05, 2.06], "surface Al": [3.01]}, "height_over_the_clean_face's_outermost_heavy_atom_ang": 2.7, "doubt": "So cases with and without spin compare poorly.", "binding_energy_eV": {"RPBE": 455.06, "PBEsol": 454.98}, "shifts": [{"from": "free Ti(NMe2)4's Ti bonded to 4 N", "eV": {"r²SCAN": -0.7, "RPBE": -0.76, "PBEsol": -0.52}, "initial-state_part_in_r²SCAN_eV": 1.96, "final-state_part_in_r²SCAN_eV": -2.66}], "in_r²SCAN": {"bader_charge_without_and_with_the_hole_e": [1.93, 1.57], "species'_gain_of_bader_electrons_with_the_hole": 1.01, "correction_for_the_hole's_images_already_included_eV": 0.0}}, {"line": "N 1s", "atom": "N2", "which_is": "N in Ti(NMe2)4, bonded to 2 C and Ti, and to Ru of the surface", "atoms_like_it_with_itself": 2, "bond_lengths_ang": {"C": [1.47, 1.47], "Ti": [2.06], "surface Ru": [2.18]}, "height_over_the_clean_face's_outermost_heavy_atom_ang": 2.4, "binding_energy_eV": {"r²SCAN": 398.5, "RPBE": 398.54, "PBEsol": 398.71}, "shifts": [{"from": "free Ti(NMe2)4's N bonded to 2 C and Ti", "eV": {"r²SCAN": 0.41, "RPBE": 0.36, "PBEsol": 0.51}, "initial-state_part_in_r²SCAN_eV": 2.53, "final-state_part_in_r²SCAN_eV": -2.12}], "in_r²SCAN": {"bader_charge_without_and_with_the_hole_e": [-1.19, -1.18], "species'_gain_of_bader_electrons_with_the_hole": 0.65, "correction_for_the_hole's_images_already_included_eV": -0.01}}, {"line": "C 1s", "atom": "C3", "which_is": "C in Ti(NMe2)4, bonded to 3 H and N", "atoms_like_it_with_itself": 6, "bond_lengths_ang": {"H": [1.08, 1.1, 1.1], "N": [1.47]}, "height_over_the_clean_face's_outermost_heavy_atom_ang": 3.0, "binding_energy_eV": {"r²SCAN": 285.42, "RPBE": 285.39, "PBEsol": 285.36}, "shifts": [{"from": "free Ti(NMe2)4's C bonded to 3 H and N (the mean of 8 such atoms, at 290.83 eV in r²SCAN, which lie from 290.77 to 290.88)", "eV": {"r²SCAN": -0.66, "RPBE": -0.78, "PBEsol": -0.64}, "initial-state_part_in_r²SCAN_eV": 1.5, "final-state_part_in_r²SCAN_eV": -2.16}], "in_r²SCAN": {"bader_charge_without_and_with_the_hole_e": [0.27, -0.81], "species'_gain_of_bader_electrons_with_the_hole": 0.57, "range_of_the_like_atoms'_initial-state_shifts_from_this_one_eV": [-0.31, 0.04], "correction_for_the_hole's_images_already_included_eV": -0.02}}, {"line": "C 1s", "atom": "C4", "which_is": "C in Ti(NMe2)4, bonded to 3 H and N", "atoms_like_it_with_itself": 2, "bond_lengths_ang": {"H": [1.09, 1.1, 1.13], "N": [1.44]}, "height_over_the_clean_face's_outermost_heavy_atom_ang": 2.9, "binding_energy_eV": {"r²SCAN": 285.46, "RPBE": 285.41, "PBEsol": 285.4}, "shifts": [{"from": "free Ti(NMe2)4's C bonded to 3 H and N (the mean of 8 such atoms, at 290.83 eV in r²SCAN, which lie from 290.77 to 290.88)", "eV": {"r²SCAN": -0.63, "RPBE": -0.76, "PBEsol": -0.6}, "initial-state_part_in_r²SCAN_eV": 1.89, "final-state_part_in_r²SCAN_eV": -2.52}], "in_r²SCAN": {"bader_charge_without_and_with_the_hole_e": [0.37, -0.74], "species'_gain_of_bader_electrons_with_the_hole": 0.6, "correction_for_the_hole's_images_already_included_eV": -0.02}}, {"line": "N 1s", "atom": "N5", "which_is": "N in Ti(NMe2)4, bonded to 2 C and Ti", "atoms_like_it_with_itself": 1, "bond_lengths_ang": {"C": [1.45, 1.45], "Ti": [1.99]}, "height_over_the_clean_face's_outermost_heavy_atom_ang": 4.7, "doubt": "With a hole in every cell the work function is under 2 eV, so the species probably draws too many electrons. In one such test, putting the holes twice as far apart cut those by 30%, and the line by 0.11 eV. The hole draws much of an electron from the slab, although it lies over 4 Å above the surface. That state may be weak in a spectrum, whose main line would then lie higher.", "binding_energy_eV": {"r²SCAN": 397.67, "RPBE": 397.67, "PBEsol": 397.86}, "shifts": [{"from": "free Ti(NMe2)4's N bonded to 2 C and Ti", "eV": {"r²SCAN": -0.42, "RPBE": -0.51, "PBEsol": -0.35}, "initial-state_part_in_r²SCAN_eV": 1.34, "final-state_part_in_r²SCAN_eV": -1.76}], "in_r²SCAN": {"bader_charge_without_and_with_the_hole_e": [-1.22, -1.17], "species'_gain_of_bader_electrons_with_the_hole": 0.73, "correction_for_the_hole's_images_already_included_eV": -0.16}}, {"line": "N 1s", "atom": "N6", "which_is": "N in Ti(NMe2)4, bonded to 2 C and Ti", "atoms_like_it_with_itself": 1, "bond_lengths_ang": {"C": [1.43, 1.44], "Ti": [1.95]}, "height_over_the_clean_face's_outermost_heavy_atom_ang": 2.7, "binding_energy_eV": {"r²SCAN": 398.12, "RPBE": 398.14, "PBEsol": 398.31}, "shifts": [{"from": "free Ti(NMe2)4's N bonded to 2 C and Ti", "eV": {"r²SCAN": 0.04, "RPBE": -0.05, "PBEsol": 0.11}, "initial-state_part_in_r²SCAN_eV": 2.14, "final-state_part_in_r²SCAN_eV": -2.1}], "in_r²SCAN": {"bader_charge_without_and_with_the_hole_e": [-1.31, -1.22], "species'_gain_of_bader_electrons_with_the_hole": 0.64, "correction_for_the_hole's_images_already_included_eV": -0.01}}, {"line": "Ru 3d5/2", "atom": "Ru7", "which_is": "surface Ru bonded to 6 Al and 4 Ru, and to N of the species", "atoms_like_it_with_itself": 2, "bond_lengths_ang": {"Al": [2.57, 2.59, 2.59, 2.6, 2.72, 2.75], "Ru": [2.92, 3.08, 3.14, 3.17], "species N": [2.18]}, "height_over_the_clean_face's_outermost_heavy_atom_ang": 0.3, "binding_energy_eV": {"r²SCAN": 279.0, "RPBE": 279.01, "PBEsol": 279.0}, "shifts": [{"from": "the substrate's own line", "eV": {"r²SCAN": 0.34, "RPBE": 0.31, "PBEsol": 0.32}, "initial-state_part_in_r²SCAN_eV": 0.41, "final-state_part_in_r²SCAN_eV": -0.07}], "in_r²SCAN": {"bader_charge_without_and_with_the_hole_e": [-1.5, -1.37], "correction_for_the_hole's_images_already_included_eV": 0.0}}, {"line": "Al 2p3/2", "atom": "Al8", "which_is": "surface Al bonded to 6 Ru and 3 Al, and to Ti of the species", "atoms_like_it_with_itself": 1, "bond_lengths_ang": {"Ru": [2.57, 2.58, 2.59, 2.6, 2.64, 2.64], "Al": [2.89, 2.96, 2.98], "species Ti": [3.01]}, "height_over_the_clean_face's_outermost_heavy_atom_ang": 0.0, "binding_energy_eV": {"r²SCAN": 71.93, "RPBE": 72.03, "PBEsol": 72.01}, "shifts": [{"from": "the substrate's own line", "eV": {"r²SCAN": 0.31, "RPBE": 0.32, "PBEsol": 0.34}, "initial-state_part_in_r²SCAN_eV": 0.49, "final-state_part_in_r²SCAN_eV": -0.18}], "in_r²SCAN": {"bader_charge_without_and_with_the_hole_e": [1.73, 0.26], "correction_for_the_hole's_images_already_included_eV": 0.0}}, {"line": "Ru 3d5/2", "atom": "Ru9", "which_is": "surface Ru bonded to H, 6 Al and 4 Ru", "atoms_like_it_with_itself": 2, "bond_lengths_ang": {"H": [2.06], "Al": [2.53, 2.56, 2.56, 2.58, 2.58, 2.64], "Ru": [2.96, 2.98, 2.98, 3.0]}, "height_over_the_clean_face's_outermost_heavy_atom_ang": 0.0, "binding_energy_eV": {"r²SCAN": 278.52, "RPBE": 278.56, "PBEsol": 278.56}, "shifts": [{"from": "the substrate's own line", "eV": {"r²SCAN": -0.14, "RPBE": -0.15, "PBEsol": -0.12}, "initial-state_part_in_r²SCAN_eV": -0.05, "final-state_part_in_r²SCAN_eV": -0.09}], "in_r²SCAN": {"bader_charge_without_and_with_the_hole_e": [-1.77, -1.61], "range_of_the_like_atoms'_initial-state_shifts_from_this_one_eV": [0.0, 0.06], "correction_for_the_hole's_images_already_included_eV": 0.0}}], "agreement_of_the_functionals": {"shifts_whose_sign_they_agree_on": 8, "shifts_whose_sign_they_disagree_on": 0, "other_shifts_within_0.1_eV_of_zero_in_one_or_more": 1, "their_mean_span": "0.12 eV, or 30% of the shifts' mean size"}, "clean_face's_top_atoms'_binding_energies_in_r²SCAN_eV": ["Ru bonded to 6 Al and 4 Ru, 0.0 Å deep: 278.53", "Al bonded to 6 Ru and 4 Al, 0.0 Å deep: 71.71", "Al bonded to 8 Ru and 6 Al, 2.1 Å deep: 71.68", "Ru bonded to 8 Al and 6 Ru, 2.1 Å deep: 278.81"], "structure": {"about": "In Å, with z along the outward normal. The atoms with lines are numbered, and the rest of the species and the slab's nearest atoms follow.", "cell_ang": [[11.907, 0.0, 0.0], [-5.954, 8.42, 0.0], [0.0, 0.0, 23.0]], "atoms": ["Ti1 0.00 0.00 0.00", "N2 -1.83 -0.92 -0.29", "C3 2.92 -0.34 0.33", "C4 -1.14 2.70 0.26", "N5 0.01 -0.16 1.98", "N6 0.06 1.94 0.05", "Ru7 1.54 -0.66 -2.41", "Al8 0.00 1.42 -2.65", "Ru9 -1.50 3.60 -2.69", "C 1.19 2.82 0.07", "H 1.08 3.63 -0.73", "H 1.24 3.42 1.00", "H 2.14 2.32 -0.06", "H -2.00 2.07 0.45", "H -1.39 3.33 -0.65", "H -1.04 3.41 1.09", "C 1.84 -2.40 0.21", "N 1.77 -1.01 -0.28", "H 1.87 -2.41 1.31", "H 1.01 -3.00 -0.15", "H 2.76 -2.88 -0.15", "H 2.95 0.72 0.10", "H 3.86 -0.78 -0.06", "H 2.91 -0.47 1.43", "C 0.13 0.94 2.92", "C -0.01 -1.39 2.76", "H 0.15 1.90 2.41", "H 1.04 0.85 3.53", "H -0.72 0.95 3.62", "H -0.06 -2.28 2.14", "H 0.89 -1.47 3.40", "H -0.87 -1.41 3.45", "C -1.87 -2.29 0.24", "C -3.04 -0.28 0.25", "H -0.97 -2.85 -0.02", "H -1.99 -2.27 1.33", "H -2.72 -2.84 -0.18", "H -3.14 0.75 -0.08", "H -3.93 -0.82 -0.12", "H -3.05 -0.32 1.35", "Ru 1.48 3.61 -2.67", "Ru -1.55 -0.64 -2.43", "Al -2.97 5.66 -2.74", "Al -2.98 3.58 -4.78", "Al -0.01 3.59 -4.77", "Ru 1.47 1.47 -4.76", "Ru -1.48 1.47 -4.76", "Al -2.98 1.49 -2.73", "Al -0.01 5.71 -2.69", "Al 2.96 5.67 -2.75", "Al -0.02 -2.70 -2.74", "Al 2.96 1.48 -2.73", "Ru 1.49 7.79 -2.68", "Ru 4.44 -0.63 -2.68", "Al 2.95 -0.62 -4.75", "Al -0.01 -0.62 -4.69", "Ru -1.49 5.70 -4.79", "Ru -4.50 3.57 -2.71", "Ru 1.48 -2.72 -4.78", "Ru 4.48 3.56 -2.70"]}, "run_times": ["the ground state of a slab in VASP, in PBEsol and then RPBE and then r²SCAN (101 atoms): 1,525 s on 16 vCPUs (AMD EPYC).", "a core hole of a slab in VASP, in PBEsol and then RPBE and then r²SCAN, 9 runs (101 atoms): 951 to 1,919 s each on 16 vCPUs (AMD EPYC, Intel Xeon)."]}